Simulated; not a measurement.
{"formula": "YTiTaO6", "space_group": "P-31c", "property": "large polarons", "method": {"name": "r²SCAN, by Fröhlich's model and Feynman's solution of it, from the band masses, the Born charges and the vibrations at Γ", "program": "dft", "known_error": "In our tests on six simple semiconductors and halides, the electrons' coupling lay within 20% of the value that follows from measurements in five (listed by Devreese, arXiv:cond-mat/0004497) and was half of it in CuCl (whose measured phonon we took from memory), and holes, edges of d or f bands and compounds of Pb, Bi or Po weren't tested."}, "notes": ["Spin–orbit coupling is left out. Where an edge is made of the levels of Ta, other than s levels, it can change that carrier's mass severalfold, and the other values change with the mass.", "Masses are in electron masses, at the polar phonons' energy from each band edge, and α is the Fröhlich coupling. The model leaves out short-range forces, which can trap a carrier whatever its α.", "Here k is in the reciprocal vectors of the cell that is given.", "The remaining notes are on the crystal's structure and ground state.", "In a wide-gap oxide of Ti, V, Nb, Ta, Mo or W, the gap in r²SCAN is typically 0 to 15% below the measured edge of absorption, by our tests."], "caution": "Some of these results are doubtful; see the notes after them.", "structure": {"cell": {"a": 5.166, "c": 9.679}, "sites": [["Y", "2b", 0, 0, 0], ["Ti", "2c", "1/3", "2/3", 0.25], ["Ta", "2d", "2/3", "1/3", 0.25], ["O", "12i", 0.0032, 0.3621, 0.1395]], "relaxed_in": "r²SCAN", "starting_structure": "a calculated one from the Alexandria database"}, "values": {"electron_frohlich_coupling": null, "electron_polaron_binding_meV": null, "electron_polaron_mass_m_e": null, "hole_frohlich_coupling": null, "hole_polaron_binding_meV": null, "hole_polaron_mass_m_e": null, "mean_longitudinal_polar_phonon_meV": null}, "ground_state": {"method": "r²SCAN", "program": "dft", "energy_above_hull_meV_per_atom": 34, "magnetic_order": "none"}, "notes_on_the_results": {"notes": ["A vibration at Γ is imaginary, at 32i cm⁻¹, so the crystal would distort. That vibration's kinetic energy is 69% Ta and 31% Ti.", "ε∞ is 4.63. What follows is for the undistorted crystal, and leaves out any vibration that stays imaginary with the long wave's own field. By the others, 1/ε∞ − 1/ε₀, as a mean over directions, is 0.185. The longitudinal polar modes that screen most lie between 41 and 92 meV. Of all this, only ε∞ counts as a value.", "Electrons, at M: the conductivity mass is 2.6, and α uses ⟨√m⟩² = 4.0. Summed over the polar modes, α is 4.87, and with a mean phonon of 80 meV the length √(ħ/2mω) is 3.5 Å. The polaron is bound by 417 meV, and its mass is 13. With the band's anisotropy, the coupling is taken to add to the polaron's mass as α = 5.55 would in a round band. By direction and band, the masses run from about 1.8 to 9.0 or more, so one mass stands for them only roughly. The polaron's mass is unsure, since at so strong a coupling it rises steeply with any error in α, and the carrier may trap itself. None of these numbers for the electrons counts as a value, since the crystal would distort.", "Holes, at a point near k = (0.33, 0, 0): the conductivity mass is 1.9, and α uses ⟨√m⟩² = 2.6. Summed over the polar modes, α is 3.92, and with a mean phonon of 81 meV the length √(ħ/2mω) is 4.2 Å. The polaron is bound by 334 meV, and its mass is 5.8. With the band's anisotropy, the coupling is taken to add to the polaron's mass as α = 4.41 would in a round band. By direction and band, the masses run from about 1.3 to 7.7 or more, so one mass stands for them only roughly. So heavy a carrier, with so short a length, may really be a small polaron, which this model doesn't describe. Another valley at Γ, 0.05 eV further from the gap, is left out. None of these numbers for the holes counts as a value, since the crystal would distort.", "The remaining notes are on the crystal's structure and ground state.", "The crystal lies 34 meV per atom above another structure of this formula, one built by analogy with a form of HoTiTaO₆, in space group P2_1/c."]}, "run_times": {"this_property": ["r²SCAN DFPT Γ-point phonons, permittivity and Born charges with their ground state (18 atoms, 48 k-points, further k-points of its own for the field's response): 45 s on 16 vCPUs (Intel Xeon).", "r²SCAN DFPT Γ-point phonons with their ground state (18 atoms, 196 k-points): 2.0 min on 16 vCPUs (Intel Xeon).", "r²SCAN single point with band energies, 2 runs (18 atoms, 48 k-points): 19 s (bands at 98 k-points) and 27 s (bands at 204 k-points) on 16 vCPUs (Intel Xeon).", "r²SCAN single point with band energies, 4 runs (18 atoms, 48 k-points): from 9 s (bands at 1 k-point) to 14 s (bands at 3 k-points) on 4 vCPUs (Intel Xeon), summing to 49 s.", "Together these used 60 vCPU-minutes."]}}